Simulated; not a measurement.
{"formula": "ErMn2Si2", "space_group": "I4/mmm", "property": "surface energy and work function", "of": {"face": "(0 0 1)", "terminations": ["Er, with Si at 1.22 Å beneath it as cut", "Si, with 2 Mn at 1.39 Å beneath it as cut"]}, "method": {"name": "r²SCAN on a slab", "program": "our DFT code", "known_error": "In our r²SCAN tests on four faces of Fe and Ni, work functions were 0.25 to 1.0 eV too low, and Fe's mean surface energy matched measurement; other magnets' are untested."}, "notes": ["The slab was started in the crystal's magnetic order, and no other was tried at the face.", "The surface stress is rough: in our test on one face of a metal, it went from 0.8 to 1.9 N/m with the mesh and the thickness.", "The moments are sizes, for each element's outermost atoms, however deep those lie. Each is within a sphere whose radius is about 0.4 of its atom's shortest bond, so a change in that bond at the face changes the value by that alone.", "The cut breaks 26.9 Er–Mn (3.24 Å), 26.9 Er–Si (2.99 Å) and 6.7 Si–Si (2.43 Å) bonds per nm², for the two new faces together.", "The slab's two sides differ, so its energy and stress are their means, and any pair of numbers is in the order of the terminations.", "The slab is bare and stoichiometric. A learned potential (PET-OMat) chose its cut and starting positions, from which r²SCAN relaxed it, with its middle held. A reconstruction may have been missed, and no other thickness was tried.", "The remaining notes are on the crystal's structure and ground state.", "Er is calculated as trivalent, with its 4f electrons held in the core, so their moment and levels are left out. Its PAW file is pslibrary's, regenerated with an added f projector that was set by agreement with VASP.", "r²SCAN can give a metal moments that are too large, or that the real one lacks, and can choose the wrong order."], "structure": {"cell": {"a": 3.855, "c": 10.426}, "sites": [["Er", "2a", 0, 0, 0], ["Mn", "4d", 0, 0.5, 0.25], ["Si", "4e", 0, 0, 0.3832]], "relaxed_in": "r²SCAN", "starting_structure": "a calculated one from the Materials Project", "slab": {"atoms": 10, "thickness_A": 10.4, "surface_cell": {"a": 3.85, "b": 3.85, "gamma": 90.0}}}, "values": {"mean_surface_energy_J_per_m2": 1.99, "work_function_eV": [3.08, 4.63], "mean_tensile_surface_stress_averaged_over_directions_N_per_m": -0.2, "outer_atoms_move_out_from_slab_middle_A": [{"Er": -0.3}, {"Si": -0.06}], "moment_within_spheres_of_topmost_atoms_μB": [{"Mn": 2.22}, {"Mn": 2.62}], "their_moment_within_spheres_in_the_crystal_μB": [{"Mn": 2.35}, {"Mn": 2.35}]}, "ground_state": {"method": "r²SCAN", "program": "our DFT code", "energy_above_hull_meV_per_atom": 0, "magnetic_order_without_4f_moments": "antiferromagnetic"}, "notes_on_the_results": {"notes": ["Another cut of this face gives 2.04 J/m²."]}, "run_times": {"this_property": ["The learned potential PET-OMat, first guess at the structure, which DFT may not use (10 atoms): 7 s on 4 vCPUs (Intel Xeon).", "The learned potential PET-OMat, screening and relaxations of candidate slabs, 3 runs (at most 96 atoms): from 35 s (1 face) to 2.5 min (13 faces) on 16 vCPUs (AMD EPYC), summing to 4.1 min.", "Our DFT code, r²SCAN relaxation in a fixed cell, 2 runs (spin-polarised, cell with vacuum, 5 steps): 48 s (10 atoms, 100 k-points) and 4.0 min (20 atoms, 50 k-points) on 4 vCPUs (Intel Xeon).", "Our DFT code, r²SCAN relaxation in a fixed cell, 2 runs (30 atoms, 40 k-points, spin-polarised, cell with vacuum, 5 steps): 1.7 to 2.9 min each on 16 vCPUs.", "Our DFT code, r²SCAN relaxation in a fixed cell (40 atoms, 30 k-points, spin-polarised, cell with vacuum, 5 steps): 7 s on one H100 GPU.", "Our DFT code, r²SCAN single point, 5 runs (spin-polarised): from 52 s (10 atoms, 1,575 k-points) to 6.0 min (20 atoms, 120 k-points, cell with vacuum) on 4 vCPUs (Intel Xeon), summing to 14 min.", "Our DFT code, r²SCAN single point, 4 runs (spin-polarised): from 46 s (10 atoms, 1,350 k-points) to 2.5 min (30 atoms, 75 k-points, cell with vacuum) on 16 vCPUs (Intel Xeon), summing to 6.5 min.", "Together these used 5.4 vCPU-hours and 7 s of an H100.", "These runs were for 5 cuts of its faces together."]}}